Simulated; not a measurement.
{"formula": "Ca2Ir2Ga", "space_group": "C2/c", "property": "Bader charges", "method": {"name": "r²SCAN, with Bader's analysis of the density", "program": "our DFT code", "known_error": "In our tests on over 100 crystals, our DFT code's and VASP's mean charges of an element differed by 0.01 e in the median, and by about 0.3 e at most, in perchlorates, where our DFT code's match a calculation with all the electrons."}, "notes": ["A Bader charge is not an oxidation state: in a salt it's usually smaller, and in an alloy it also counts how the atoms share the space.", "Our own script averages the atoms' charges, and gives any maximum of the density on a bond between two like atoms of a non-metal or metalloid to those atoms.", "Electrons between the atoms, as in an electride, count as an atom's unless the density has a maximum there.", "The values leave out spin–orbit coupling."], "values": {"mean_charges_e": {"Ca": 1.36, "Ir": -1.46, "Ga": 0.19}, "mean_basin_volumes_Å3": {"Ca": 13.8, "Ir": 29.1, "Ga": 18.2}}, "structure": {"cell": {"a": 9.893, "b": 5.685, "c": 7.564, "beta": 102.05}, "sites": [["Ca", "8f", 0.1463, 0.1398, 0.143], ["Ir", "8f", 0.1383, 0.3521, 0.51], ["Ga", "4e", 0, 0.5894, 0.25]], "relaxed_in": "r²SCAN", "starting_structure": "a calculated one from the Alexandria database"}, "ground_state": {"method": "r²SCAN", "program": "our DFT code", "energy_above_hull_meV_per_atom": 0, "magnetic_order": "none"}, "run_times": {"this_property": ["Our DFT code, r²SCAN single point with Bader charges (10 atoms, 450 k-points): 16 s on 16 vCPUs (AMD EPYC)."]}}